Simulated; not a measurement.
{"formula": "NdPO4", "space_group": "P6_222", "property": "second-order optical susceptibility", "method": {"name": "the symmetry of the structure as r²SCAN relaxed it, within 0.03 Å", "program": "our DFT code", "known_error": "It is exact for that structure, but the relaxation can lose a weak distortion, and can't find one that the starting structure's symmetry forbids."}, "notes": ["It is zero at low frequency, since the point group allows only d₁₄ = −d₂₅, which Kleinman's symmetry forbids there. At higher frequencies d₁₄ needn't be zero.", "The remaining notes are on the crystal's structure and ground state.", "A real form can lie above another if it is made at high pressure or temperature. DFT can also misrank two forms, as r²SCAN puts rutile above anatase, and hcp Co above bcc.", "Nd is calculated as trivalent, with its 4f electrons held in the core, so their moment and levels are left out. Its PAW file is pslibrary's, regenerated with an added f projector that was set by agreement with VASP.", "The gap in r²SCAN is usually too narrow, but the 4f levels that are left out, above all Pr's and Tb's, can really lie inside a wide gap, and make the real one narrower still."], "values": {"powder_d_pm_per_V": 0.0, "largest_d_with_pump_and_harmonic_polarised_alike_pm_per_V": 0.0}, "structure": {"cell": {"a": 7.13, "c": 6.357}, "sites": [["Nd", "3c", 0.5, 0, 0], ["P", "3d", 0.5, 0, 0.5], ["O", "12k", 0.137, 0.4464, 0.3152]], "relaxed_in": "r²SCAN", "starting_structure": "a calculated one from the Materials Project"}, "ground_state": {"method": "r²SCAN", "program": "our DFT code", "energy_above_hull_meV_per_atom": 35, "magnetic_order_without_4f_moments": "none"}, "notes_on_the_results": {"notes": ["The remaining notes are on the crystal's structure and ground state.", "The crystal lies 35 meV per atom above another structure of this formula, a measured one (COD 9001650) in space group P2_1/c."]}}